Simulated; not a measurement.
{"formula": "Zr2Rh3Zn", "space_group": "P-3m1", "property": "relaxed structure and formation energy", "method": {"name": "r²SCAN", "program": "dft", "known_error": "On alloys and other crystals with few anions or none in our tests, it missed measured formation enthalpies by 0.05 eV per atom and volumes by 1.5% on average. Its competing phases and elements may have used any of our builds. Put on one zero, their energies agreed within 0.13 meV per atom in nine of ten, but about one magnetic run in fifty ended in another state."}, "notes": ["A learned potential took the relaxation's first steps, and DFT finished it. No distortion of lower symmetry was looked for, except any that an order of spins or orbitals brings, so the crystal may be unstable against one.", "The hull is built from a list of measured and predicted phases of these elements, in the same method. Most of those were relaxed by a learned potential and then loosely by DFT, which in a few left the potential's cell as it was.", "In our tests the cohesive energies of 22 transition metals missed by 0.4 eV per atom on average, and a compound carries its elements' errors in proportion.", "The states at the Fermi level are averaged over about 0.1 eV.", "A label such as Zr1 counts that element's sites, in the structure's order.", "The formation energy is relative to ω-Zr (lower in r²SCAN than its usual form), fcc Rh and hcp Zn.", "Our list of phases has no other structure of this formula, so none was compared."], "caution": "Some of these results are doubtful; see the notes after them.", "structure": {"cell": {"a": 4.51, "c": 11.058}, "sites": [["Zr", "1a", 0, 0, 0], ["Zr", "1b", 0, 0, 0.5], ["Zr", "2d", "1/3", "2/3", 0.1852], ["Rh", "2c", 0, 0, 0.2498], ["Rh", "2d", "1/3", "2/3", 0.4225], ["Rh", "2d", "1/3", "2/3", 0.9201], ["Zn", "2d", "1/3", "2/3", 0.6646]], "relaxed_in": "r²SCAN", "before_relaxation": {"source": "a calculated one from the Alexandria database", "space_group": "P-3m1", "cell": {"a": 4.551, "c": 11.134}, "sites": [["Zr", "1a", 0, 0, 0], ["Zr", "1b", 0, 0, 0.5], ["Zr", "2d", "1/3", "2/3", 0.1843], ["Rh", "2c", 0, 0, 0.2499], ["Rh", "2d", "1/3", "2/3", 0.4224], ["Rh", "2d", "1/3", "2/3", 0.9204], ["Zn", "2d", "1/3", "2/3", 0.6654]]}}, "values": {"formation_energy_eV_per_atom": -0.813, "energy_above_hull_meV_per_atom": 42, "cohesive_energy_eV_per_atom": 5.68, "band_gap_eV": 0.0, "states_at_fermi_level_per_eV_per_atom": 0.68, "unenhanced_sommerfeld_coefficient_mJ_per_K2_per_mol_of_atoms": 1.6, "density_g_per_cm3": 9.49, "volume_Å3_per_atom": 16.23, "magnetic_order": "none", "dimensions_of_bonding": 3, "is_polar": false, "nearest_neighbours_Å": {"Zr–Rh": 2.62, "Rh–Zn": 2.68}, "neighbours": {"Zr1": "8 Rh (6 at 2.75 and 2 at 2.76 Å) and 6 Zr at 3.31 Å", "Zr2": "8 Rh (6 at 2.74 and 2 at 2.77 Å) and 6 Zn at 3.18 Å", "Zr3": "8 Rh at 2.62 to 2.93 Å, 3 Zn at 3.09 Å and 3 Zr at 3.31 Å", "Rh1": "5 Zr (3 at 2.70, 1 at 2.76 and 1 at 2.77 Å), 3 Zn at 2.77 Å and 6 Rh (3 at 3.21 and 3 at 3.23 Å)", "Rh2": "4 Zr (1 at 2.62 and 3 at 2.74 Å), 4 Zn (1 at 2.68 and 3 at 2.78 Å) and 3 Rh at 3.12 Å", "Rh3": "7 Zr (3 at 2.75, 3 at 2.85 and 1 at 2.93 Å), 1 Zn at 2.83 Å and 6 Rh (3 at 3.15 and 3 at 3.21 Å)", "Zn": "8 Rh at 2.68 to 2.83 Å and 6 Zr (3 at 3.09 and 3 at 3.18 Å)"}, "lowest_mixture_of_other_formulas": [{"formula": "ZrRh2Zn", "space_group": "Fm-3m", "share_of_atoms": 0.667, "formation_energy_eV_per_atom": -0.848, "structure_is_from": "the Materials Project"}, {"formula": "ZrRh", "space_group": "Pnma", "share_of_atoms": 0.333, "formation_energy_eV_per_atom": -0.871, "structure_is_from": "the Materials Project"}], "energy_above_that_mixture_meV_per_atom": 42}, "notes_on_the_results": {"notes": ["In a separate calculation of its elastic constants at 0 K, a strain lowered the structure's energy, so it came out mechanically unstable. These values are for it undistorted.", "No lower state came from starting with parallel or opposed spins."]}, "run_times": {"relaxation_and_ground_state": ["The learned potential PET-MAD, first guess at the structure, which DFT may not use (12 atoms): 14 s on 4 vCPUs (AMD EPYC).", "r²SCAN single point, 10 runs (12 atoms): from 9 s (243 k-points, light settings) to 31 s (243 k-points, spin-polarised, light settings) on 4 vCPUs (AMD EPYC), summing to 3.2 min.", "r²SCAN single point, 2 runs (24 atoms, 128 k-points, spin-polarised, light settings): 20 to 35 s each on 16 vCPUs (AMD EPYC).", "r²SCAN relaxation (12 atoms, 243 k-points, 7 steps): 13 s on 16 vCPUs (AMD EPYC).", "r²SCAN single point with band energies (12 atoms, 243 k-points, bands at 139 k-points): 12 s on 16 vCPUs (AMD EPYC).", "Together these used 35 vCPU-minutes."]}}